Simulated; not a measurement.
{"formula": "Li3Y2PuTe6", "space_group": "C2/m", "property": "electric field gradients and quadrupole couplings", "method": {"name": "r²SCAN+rVV10", "program": "dft", "known_error": "In our tests on 74 crystals, none a known magnet or with a U, 83 quadrupole couplings lay typically 10% from the measured ones, but small ones can be far off, and in four salts with nearly degenerate d orbitals Fe's Mössbauer splittings were mostly 1.6 to 3 times too large."}, "notes": ["The gradients are for atoms at rest. Vzz is the tensor's principal value of largest size. A coupling is the size of eQVzz/h, for the isotope's tabulated quadrupole moment Q (Stone, IAEA, INDC(NDS)-0833, 2021). A site's number counts its element's sites in the structure's order.", "Spin–orbit coupling is left out, which can move the gradients at and beside Pu and Te. In our tests it moved some heavy elements' by next to nothing, and Bi's in Bi₂Se₃ by over half.", "The gradients are those of the magnetic state, whose order, uneven filling of the orbitals or slight distortion can give a site a gradient or an asymmetry that the structure's symmetry forbids. Where it makes a site's atoms differ, the largest is given. An NQR line leaves out the hyperfine field of that order, which would split it.", "The remaining notes are on the crystal's structure and ground state.", "A partly filled 5f shell has several states in r²SCAN, and a calculation can end in one that is up to 0.1 eV per atom above the lowest, with another gap and another ranking of the magnetic orders.", "With moments on an open 5f shell, the gap in r²SCAN+rVV10 was typically one to two thirds of HSE06's in our tests, both without spin–orbit coupling, which may narrow them.", "r²SCAN+rVV10 can choose the wrong magnetic order, or give one to a crystal that really has none."], "caution": "Some of these results are doubtful; see the notes after them.", "structure": {"cell": {"a": 7.562, "b": 13.067, "c": 7.436, "beta": 109.61}, "sites": [["Li", "2a", 0, 0, 0], ["Li", "4g", 0, 0.3332, 0], ["Y", "4h", 0, 0.1667, 0.5], ["Pu", "2d", 0, 0.5, 0.5], ["Te", "4i", 0.2461, 0, 0.757], ["Te", "8j", 0.2459, 0.1692, 0.2438]], "relaxed_in": "r²SCAN+rVV10", "starting_structure": "a calculated one from the Alexandria database"}, "values": {"sites": {"Li1": {"Vzz_1e21_V_per_m2": -0.023, "asymmetry": 0.3, "Vzz_axis": "towards a neighbouring Te", "isotope": "7Li", "quadrupole_coupling_size_MHz": 0.023, "highest_NQR_line_MHz": 0.012}, "Li2": {"Vzz_1e21_V_per_m2": 0.008, "asymmetry": 0.39, "Vzz_axis": "at 64° to its shortest bond (to Te)", "isotope": "7Li", "quadrupole_coupling_size_MHz": 0.0077, "highest_NQR_line_MHz": 0.004}, "Y": {"Vzz_1e21_V_per_m2": -0.25, "asymmetry": 0.51}, "Pu": {"Vzz_1e21_V_per_m2": null}, "Te1": {"Vzz_1e21_V_per_m2": -4.07, "asymmetry": 0.26}, "Te2": {"Vzz_1e21_V_per_m2": -1.35, "asymmetry": 0.81}}}, "ground_state": {"method": "r²SCAN+rVV10", "program": "dft", "energy_above_hull_meV_per_atom": 2, "magnetic_order": "antiferromagnetic", "kind_of_order_is_decided_in_this_method": false}, "notes_on_the_results": {"notes": ["In 10²¹ V/m², Vzz comes out as +4.71 (asymmetry 0.72) at Pu. That isn't given as a value, since the f shell may be partly filled, and this calculation can't be relied on for which of its orbitals are filled.", "Where the asymmetry is near 1, Vzz's sign and axis say little.", "The remaining notes are on the crystal's structure and ground state.", "The ground state's moments on plutonium are the spins alone, without the orbital moments that spin–orbit coupling brings. The real moments on plutonium, and their order, may be quite different, or they may vanish.", "The magnetic order is undecided, since the lowest states are too close to rank with confidence.", "The gap depends on the order: in r²SCAN+rVV10 and on the same k-points, another state, with a net moment of 5.0 μB per formula unit, has a gap that is 0.18 eV narrower."]}, "run_times": {"this_property": ["r²SCAN+rVV10 single point with electric field gradients (24 atoms, 75 k-points, spin-polarised): 5.0 min on 16 vCPUs (Intel Xeon)."]}}